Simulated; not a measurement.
{"formula": "YScRuPt", "space_group": "P4mm", "property": "Mössbauer parameters", "of": {"nucleus": "99Ru"}, "method": {"name": "r²SCAN", "program": "dft", "known_error": "In our tests its isomer shifts missed 11 measured ones by 0.06 mm/s on average, of a range of 1.9."}, "notes": ["The parameters are for atoms at rest. Velocities are for the γ ray of 89.4 keV. The coupling is eQVzz, for the excited level's tabulated quadrupole moment Q of +231 mb (Stone, IAEA, INDC(NDS)-0833, 2021).", "The isomer shift is against Ru metal, from the density at the nucleus by a straight line that is fitted to the measured shifts of 11 sites. Four of those are complex ions, which we calculated in salts of our own choice. We haven't compared this nucleus's calculated couplings with measured ones.", "Spin–orbit coupling is left out, which can move the gradients at and beside Pt. In our tests it moved some heavy elements' by next to nothing, and Bi's in Bi₂Se₃ by over half."], "structure": {"cell": {"a": 3.359, "c": 6.578}, "sites": [["Y", "1a", 0, 0, 0], ["Sc", "1a", 0, 0, 0.4855], ["Ru", "1b", 0.5, 0.5, 0.2629], ["Pt", "1b", 0.5, 0.5, 0.7265]], "relaxed_in": "r²SCAN", "starting_structure": "a calculated one from the Alexandria database"}, "values": {"sites": {"Ru": {"isomer_shift_mm_per_s": -0.16, "quadrupole_coupling_mm_per_s": 0.2, "Vzz_1e21_V_per_m2": 2.53, "asymmetry": 0, "Vzz_axis": "along c (towards a neighbouring Pt)"}}}, "ground_state": {"method": "r²SCAN", "program": "dft", "energy_above_hull_meV_per_atom": 43, "magnetic_order": "none"}, "notes_on_the_results": {"notes": ["By Löwdin's projections, Ru's d orbitals hold 7.55 electrons, and dxy + dx²−y² − (dxz + dyz)/2 − dz² is −0.02, with z along the axis of Vzz. These counts move charge from anions to cations, so they compare only between sites with like neighbours, and to about 0.03 electron. A positive imbalance makes Vzz more positive, but uneven p orbitals, which aren't counted, often outweigh it."]}, "run_times": {"this_property": ["r²SCAN single point with electric field gradients (4 atoms, 13,750 k-points): 26 s on 16 vCPUs (AMD EPYC).", "r²SCAN single point with electric field gradients (4 atoms, 5,202 k-points): 47 s on 4 vCPUs (Intel Xeon).", "r²SCAN single point (4 atoms, 2,744 k-points): 30 s on 4 vCPUs (AMD EPYC).", "Together these used 12 vCPU-minutes."]}}